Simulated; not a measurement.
{"material": "amorphous Al₅₄Y₄₆ oxynitride with 12% N", "nominal_atomic_percent": {"Al": 22.36, "N": 7.03, "O": 51.56, "Y": 19.05}, "how_its_cells_were_made": "The learned potential PET-MAD-S 1.6 cooled 6 melts of about 99 atoms (starting temperature 3600 to 4000 K) at 79 to 88 K/ps, with its pressure corrected to DFT's, to 45% of their starting temperature, and then to 300 K in a few ps. VASP, in r²SCAN+rVV10 without spin, then relaxed each glass's atoms and volume at 0 K. Springs kept the hot anions from pairing. So fast a quench leaves more disorder than a real glass has, and the composition may really crystallise or unmix.", "cell": "Number 6 of 6. One cell's values scatter about the glass's.", "atoms_in_the_cell": {"Al": 22, "N": 7, "O": 51, "Y": 19}, "structure": {"method": "A learned potential's quench, last relaxed in r²SCAN+rVV10 by our DFT code.", "cubic_cell_side_angstrom": 10.896, "positions_angstrom": {"Al": [[2.41, 2.19, 2.4], [3.65, 4.91, 2.82], [1.71, 4.06, 5.15], [0.78, 2.22, 10.42], [8.9, 6.02, 8.28], [0.04, 7.51, 10.06], [6.29, 7.1, 7.23], [5.38, 9.98, 7.51], [9.6, 6.03, 1.42], [1.75, 10.11, 9.65], [5.66, 4.82, 9.03], [6.55, 8.36, 2.97], [3.91, 0.38, 0.44], [6.88, 0.11, 10.26], [9.48, 2.99, 5.68], [2.78, 10.36, 6.66], [10.86, 0.83, 2.26], [9.81, 9.36, 0.32], [6.69, 3.17, 3.81], [1.09, 1.29, 5.1], [2.19, 10.0, 3.99], [9.08, 3.52, 2.68]], "N": [[7.07, 5.88, 8.4], [2.22, 8.48, 3.06], [10.32, 7.6, 0.85], [8.13, 9.82, 10.85], [8.42, 3.8, 4.42], [5.24, 4.28, 3.43], [3.88, 6.21, 1.57]], "O": [[7.47, 3.69, 1.95], [4.09, 9.01, 6.52], [10.27, 1.43, 5.45], [8.1, 5.99, 0.47], [3.98, 1.87, 10.41], [4.85, 6.4, 6.43], [6.15, 7.97, 1.25], [8.68, 2.46, 7.2], [9.91, 8.31, 4.91], [5.24, 3.45, 7.93], [1.64, 3.57, 9.59], [1.67, 9.3, 5.55], [4.94, 8.82, 3.58], [6.44, 1.57, 2.94], [7.23, 6.84, 3.41], [1.58, 0.96, 6.77], [6.46, 0.07, 8.61], [10.03, 2.06, 9.93], [3.63, 0.94, 2.14], [4.08, 0.37, 7.62], [9.83, 4.77, 9.08], [6.37, 10.66, 6.11], [4.13, 5.7, 9.24], [7.34, 1.72, 10.86], [0.12, 3.98, 5.87], [9.93, 6.23, 6.85], [3.22, 0.23, 4.89], [5.6, 10.84, 0.63], [2.65, 3.76, 6.64], [7.42, 9.82, 3.47], [1.79, 2.63, 4.07], [2.05, 9.35, 8.12], [1.91, 6.73, 6.74], [5.7, 8.36, 8.41], [0.94, 0.28, 3.6], [0.24, 9.35, 10.04], [5.98, 4.27, 10.67], [9.48, 1.8, 2.53], [9.72, 10.03, 7.23], [9.99, 4.27, 1.32], [7.47, 7.75, 6.14], [2.95, 3.69, 1.73], [1.48, 6.62, 9.56], [10.15, 10.21, 1.82], [1.46, 0.91, 9.42], [3.02, 9.84, 10.84], [10.05, 6.18, 3.13], [1.09, 1.73, 1.25], [2.75, 5.26, 4.35], [9.46, 7.52, 9.07], [5.89, 2.45, 5.33]], "Y": [[6.26, 5.67, 1.76], [7.94, 0.33, 1.87], [5.3, 0.2, 4.23], [10.38, 1.02, 7.85], [8.77, 6.24, 4.87], [0.14, 8.29, 6.84], [7.35, 7.79, 10.22], [8.31, 9.64, 5.61], [4.64, 4.3, 5.77], [5.55, 2.54, 1.06], [2.79, 5.15, 10.82], [0.02, 8.21, 2.96], [3.88, 8.38, 1.58], [3.16, 2.2, 8.35], [6.62, 1.82, 7.26], [8.55, 3.66, 10.55], [3.38, 7.47, 8.16], [3.3, 7.54, 4.97], [0.78, 4.99, 7.85]]}}, "density": {"method": "The volume that VASP's r²SCAN+rVV10 gave after the learned potential's quench.", "known_error": "It was 4% from the measured density (root mean square) in 45 oxide glasses and dense films.", "g_per_cm3": 4.1}, "thermal_conductivity": {"method": "Calculated by the harmonic theory of Allen and Feldman, in r²SCAN+rVV10 without spin, by our plane-wave PAW DFT code. That relaxed the cell's atoms again at its volume, to 0.003 eV/Å, and found its force constants by perturbation theory, at 500 eV and Γ. They were interpolated to 4×4×4 wavevectors, with the long-ranged forces of the Born charges. A mode's diffusivity sums its couplings to the others by the heat flux, and we gave that sum's delta function a Gaussian's standard deviation of 1.3 meV, which is four spacings of the lower half of the modes. The modes have Bose–Einstein statistics, and the structure is frozen at every temperature. Anharmonicity, the long free paths of sound waves, any electrons' heat and a film's interfaces are left out.", "known_error": "It usually reads low, and it failed its check on films. For about 55 bulk oxide glasses at room temperature, it gave a median 0.8 of the measured value, and 0.65 to 1.1 for eight in ten. About a quarter of those were measured as diffusivities, which we multiplied by our own heat capacities. For 19 oxide and nitride films the median was 0.8 too, but that range was 0.5 to 1.6, and it predicted the changes between one laboratory's films no better than assuming none. In–Zn and In–Ga–Zn oxides read 0.45 to 0.75, and no oxide of Hf or Zr could be checked. Other temperatures are nearly unchecked, and the cold values can be much lower still, as Si₃N₄'s was at 100 K.", "at_300_k_w_per_m_k": 0.927, "along_x_y_and_z_at_300_k_w_per_m_k": [0.961, 0.913, 0.908], "by_temperature_w_per_m_k": {"100 K": 0.438, "150 K": 0.626, "200 K": 0.761, "250 K": 0.858, "300 K": 0.927, "400 K": 1.01, "500 K": 1.06, "600 K": 1.09}}, "dielectric_response": {"method": "Perturbation theory in r²SCAN+rVV10 by our DFT code, on a shifted 2×2×2 mesh, with the ions' part from the harmonic modes at Γ. One soft mode can dominate that part in a cell.", "known_error": "These weren't themselves checked against measurements. In 356 oxide cells both constants were a median 2% above those of a method in VASP, whose static constant erred by about 25% against measured oxides. That one was 1.6 to 1.8 times too high for five of nine films with much La or Zr, and only 0.4 to 0.6 of the four highest measured constants, those of Nb₂O₅, SrTa₂O₆, LaLuO₃ and a bismuth borate.", "electronic_dielectric_constant": 3.52, "static_dielectric_constant": 12.5, "mean_born_charges_e": {"Al": 2.62, "N": -2.46, "O": -2.13, "Y": 3.6}}, "run_times": ["r²SCAN+rVV10 relaxation, perturbation theory with a field and Allen–Feldman sums in our DFT code (99 atoms): 486 s on 16 vCPUs (AMD EPYC)."]}